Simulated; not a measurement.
{"formula": "Ca2MnGa3", "space_group": "Cmcm", "property": "relaxed structure and formation energy", "method": {"name": "r²SCAN", "program": "dft", "known_error": "On magnetic metals in our tests, it missed measured formation enthalpies by 0.08 eV per atom and volumes by 2% on average. Its competing phases and elements may have used any of our builds. Put on one zero, their energies agreed within 0.13 meV per atom in nine of ten, but about one magnetic run in fifty ended in another state."}, "notes": ["A learned potential took the relaxation's first steps, and DFT finished it. No distortion of lower symmetry was looked for, except any that an order of spins or orbitals brings, so the crystal may be unstable against one.", "The hull is built from a list of measured and predicted phases of these elements, in the same method. Most of those were relaxed by a learned potential and then loosely by DFT, which in a few left the potential's cell as it was.", "In our tests the cohesive energies of 22 transition metals missed by 0.4 eV per atom on average, and a compound carries its elements' errors in proportion.", "The states at the Fermi level are averaged over about 0.1 eV.", "A label such as Ga1 counts that element's sites, in the structure's order.", "Our list of phases has no other structure of this formula, so none was compared.", "r²SCAN can give a metal moments that are too large, or that the real one lacks, and can choose the wrong order."], "structure": {"cell": {"a": 5.695, "b": 9.184, "c": 9.244}, "sites": [["Ca", "8f", 0, 0.3333, 0.0669], ["Mn", "4c", 0, 0.8513, 0.25], ["Ga", "4a", 0, 0, 0], ["Ga", "8g", 0.2339, 0.5943, 0.25]], "relaxed_in": "r²SCAN", "before_relaxation": {"source": "a guess, made by putting other elements into another crystal's structure, and relaxing or resizing it with learned potentials", "space_group": "Cmcm", "cell": {"a": 5.709, "b": 9.227, "c": 9.131}, "sites": [["Ca", "8f", 0, 0.3321, 0.0659], ["Mn", "4c", 0, 0.8454, 0.25], ["Ga", "4a", 0, 0, 0], ["Ga", "8g", 0.2352, 0.5922, 0.25]]}}, "values": {"formation_energy_eV_per_atom": -0.444, "energy_above_hull_meV_per_atom": 37, "cohesive_energy_eV_per_atom": 3.1, "band_gap_eV": 0.0, "states_at_fermi_level_per_eV_per_atom": 0.3, "unenhanced_sommerfeld_coefficient_mJ_per_K2_per_mol_of_atoms": 0.71, "density_g_per_cm3": 4.73, "volume_Å3_per_atom": 20.14, "magnetic_order": "antiferromagnetic", "kind_of_order_is_decided_in_this_method": true, "net_moment_μB_per_formula_unit": 0.0, "dimensions_of_bonding": 3, "is_polar": false, "nearest_neighbours_Å": {"Ga–Ga": 2.66, "Mn–Ga": 2.68, "Ca–Ga": 3.12}, "neighbours": {"Ca": "9 Ga at 3.12 to 3.29 Å, 4 Ca (1 at 3.30, 1 at 3.39 and 2 at 3.46 Å) and 3 Mn (2 at 3.32 and 1 at 3.38 Å)", "Mn": "6 Ga (2 at 2.68, 2 at 2.70 and 2 at 2.71 Å) and 6 Ca (4 at 3.32 and 2 at 3.38 Å) [icosahedron]", "Ga1": "2 Mn at 2.68 Å, 4 Ga at 2.90 Å and 6 Ca (2 at 3.12 and 4 at 3.29 Å) [icosahedron]", "Ga2": "4 Ga (1 at 2.66, 2 at 2.90 and 1 at 3.03 Å), 2 Mn at 2.70 and 2.71 Å and 6 Ca (2 at 3.16, 2 at 3.22 and 2 at 3.29 Å) [icosahedron]"}, "lowest_mixture_of_other_formulas": [{"formula": "Ca3Ga5", "space_group": "Cmcm", "share_of_atoms": 0.667, "formation_energy_eV_per_atom": -0.588, "structure_is_from": "the Materials Project"}, {"formula": "CaGa", "space_group": "Cmcm", "share_of_atoms": 0.167, "formation_energy_eV_per_atom": -0.534, "structure_is_from": "the Materials Project"}, {"formula": "Mn", "share_of_atoms": 0.167}], "energy_above_that_mixture_meV_per_atom": 37}, "notes_on_the_results": {"notes": ["The formation energy is relative to fcc Ca, antiferromagnetic δ-Mn (lower in r²SCAN than its usual form) and α-Ga.", "The relaxed crystal is itself among the listed phases, one built by analogy with a form of Mg₂MnGa₃.", "Its electrons could fill whole bands, but these overlap the next by at least 0.84 eV."]}, "run_times": {"relaxation_and_ground_state": ["The learned potential PET-OMat, first guess at the structure, which DFT may not use (12 atoms): 14 s on 4 vCPUs (Intel Xeon).", "r²SCAN single point, 4 runs (12 atoms, spin-polarised): from 13 s (144 k-points, light settings) to 38 s (128 k-points, light settings) on 4 vCPUs, summing to 92 s.", "r²SCAN single point, 9 runs (spin-polarised): from 9 s (24 atoms, 64 k-points, light settings) to 36 s (24 atoms, 180 k-points) on 16 vCPUs, summing to 3.2 min.", "r²SCAN relaxation, 3 runs (spin-polarised, 5 steps): from 24 s (12 atoms, 180 k-points) to 40 s (24 atoms, 90 k-points) on 16 vCPUs, summing to 97 s.", "r²SCAN single point with band energies (24 atoms, 180 k-points, bands at 111 k-points, spin-polarised): 2.1 min on 16 vCPUs (Intel Xeon).", "Together these used 2.0 vCPU-hours."]}}